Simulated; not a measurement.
{"formula": "BaTiO3", "space_group": "R3m", "property": "effective masses", "method": {"name": "r²SCAN without spin–orbit coupling or phonons, as the bare bands' conductivity masses, averaged over each edge's carriers at 300 K", "program": "The DFT code and BoltzTraP2 26.3.1", "known_error": "In our tests against HSE06 with spin–orbit coupling, r²SCAN's mean masses were 8% off for the electrons of 12 semiconductors and 13% off for the holes of nine, which were mostly too light."}, "notes": ["A carrier's mass is the harmonic mean over directions.", "The distance to the next band is the least at one k-point, among the states within 0.1 eV of the edge.", "Coordinates of k are in the reciprocal axes of the conventional cell.", "The remaining notes are on the crystal's structure and ground state.", "The gap in r²SCAN is typically 20 to 30% too narrow, by our tests."], "values": {"electron_mass_mₑ": 1.7, "electron_masses_by_direction_mₑ": {"in the ab plane": 1.9, "along c": 1.5}, "electron_density_of_states_mass_mₑ": 4.0, "effective_density_of_conduction_states_at_300_K_per_cm3": 2e+20, "conduction_bottom_at": "Γ", "distance_to_the_next_conduction_band_eV": 0.0, "hole_mass_mₑ": 2.1, "hole_masses_by_direction_mₑ": {"in the ab plane": 2.1, "along c": 2.0}, "hole_density_of_states_mass_mₑ": 5.3, "effective_density_of_valence_states_at_300_K_per_cm3": 3e+20, "valence_top_at": "zone-boundary point k = (0, 0, 1.5)", "distance_to_the_next_valence_band_eV": 0.02}, "measured": ["Measured on BaTiO3 (phase not stated): electron mass 10 m_e (smallest effective mass, slightly oxygen-deficient).", "Measured on BaTiO3 (P4mm): electron mass 6.5 m_e.", "Measured on BaTiO3 (P4mm): electron mass 6.5 m_e (n-type)."], "structure": {"cell": {"a": 5.68, "c": 6.994}, "sites": [["Ba", "3a", 0, 0, 0], ["Ti", "3a", 0, 0, 0.4866], ["O", "9b", 0.1635, 0.8365, 0.3496]], "relaxed_in": "r²SCAN", "starting_structure": "a measured one from the Crystallography Open Database"}, "ground_state": {"method": "r²SCAN", "program": "dft", "energy_above_hull_meV_per_atom": 0, "magnetic_order": "none"}, "notes_on_the_results": {"notes": ["Two bands meet at the conduction bottom."]}, "run_times": {"this_property": ["r²SCAN single point with band energies, 6 runs (5 atoms, 128 k-points): from 1 s (bands at 1 k-point) to 7 s (bands at 320 k-points) on 4 vCPUs (AMD EPYC), summing to 27 s.", "BoltzTraP2, band interpolation and Boltzmann transport (5 atoms, 6 bands, 612 irreducible k-points): 14 s on 4 vCPUs (AMD EPYC).", "Together these used 2.7 vCPU-minutes."]}}